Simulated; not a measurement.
{"formula": "Y4Ag", "space_group": "I4/mmm", "property": "a calculation that gave no result", "of": {"calculation": "the spins' linear response", "settings": {"transition": "Néel", "functional": "r2SCAN"}}, "method": {"name": "the spins' linear response, for the crystal as relaxed in r²SCAN", "program": "dft"}, "caution": "The crystal's structure or ground state is in some doubt; see the notes after the results.", "structure": {"cell": {"a": 3.618, "c": 22.68}, "sites": [["Y", "4e", 0, 0, 0.194], ["Y", "4e", 0, 0, 0.4195], ["Ag", "2a", 0, 0, 0]], "relaxed_in": "r²SCAN", "starting_structure": "a calculated one from the Alexandria database"}, "ground_state": {"method": "r²SCAN", "program": "dft", "energy_above_hull_meV_per_atom": 42, "magnetic_order": "antiferromagnetic"}, "notes_on_the_results": {"notes": ["The calculation in r²SCAN gave no ordering temperature. The response couldn't be completed, as happens where a moment dies on the finer mesh or the state is unstable, so there are no values.", "The remaining notes are on the crystal's structure and ground state.", "DFT often gives a metal weak moments that the real one lacks, so this one's may not be real."]}, "run_times": {"this_calculation": ["r²SCAN single point (10 atoms, 60 k-points, spin-polarised, light settings): 20 s on 4 vCPUs (AMD EPYC).", "r²SCAN single point with exchange couplings, stopped by an error (10 atoms, 405 k-points, spin-polarised): 85 s on 16 vCPUs (AMD EPYC).", "Together these used 24 vCPU-minutes."]}}